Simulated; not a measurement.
{"formula": "Cu3GaV4O14", "space_group": "P1", "property": "magnetic ground state among collinear orders", "method": {"name": "r²SCAN+U (U = 1 eV on V)", "program": "dft", "known_error": "On oxides and halides with a U in our tests, it told rightly whether a magnet has a net moment or is an antiferromagnet in 158 of 184, missed measured ordered moments by 0.3 μB on average, and gave an order to 10 of 11 that really have none. Its competing phases and elements may have used one too. Put on one zero, their energies agreed within 0.13 meV per atom in nine of ten, but about one magnetic run in fifty ended in another state."}, "notes": ["The moments are spins alone, and a site's is that within a sphere whose radius is about 0.4 of its atom's shortest bond.", "A label such as Cu1 counts that element's sites, in the structure's order.", "r²SCAN binds monovalent Cu in oxides too weakly against divalent Cu and the metal, by about 0.1 eV for each Cu atom in our test against measurement. So it makes Cu₂O unstable against CuO and Cu, though the real one is stable."], "caution": "Some of these results are doubtful; see the notes after them.", "values": {"magnetic_order": "ferromagnetic", "kind_of_order_is_decided_in_this_method": true, "net_moment_μB_per_formula_unit": 2.0, "magnetisation_T": 0.081, "site_moments_μB": {"Cu1": 0.5, "Cu2": 0.5, "Cu3": 0.56, "V1": -0.05, "O1": 0.04, "O2": 0.04, "O3": 0.03, "O5": 0.07, "O6": 0.09, "O10": 0.04, "O11": 0.05, "O12": 0.05, "O13": 0.06, "O14": 0.04}, "spin_polarisation_at_fermi_level_percent": -100, "whole_band_gap_of_the_insulating_spin_eV": 1.96, "list_of_orders": [{"order": "parallel spins", "energy_meV_per_magnetic_atom": 0}, {"order": "spins opposed in none of the Cu2–Cu3 pairs at 3.00 Å, all at 3.19 Å, all at 4.70 Å and none of the Cu1–Cu2 pairs at 5.20 Å", "energy_meV_per_magnetic_atom": 6.7}, {"order": "spins opposed in none of the Cu2–Cu3 pairs at 3.00 Å, none at 3.19 Å, none at 4.70 Å and all of the Cu1–Cu2 pairs at 5.20 Å", "energy_meV_per_magnetic_atom": 12.0}, {"order": "spins opposed in all of the Cu2–Cu3 pairs at 3.00 Å, all at 3.19 Å, all at 4.70 Å and none of the Cu1–Cu2 pairs at 5.20 Å", "energy_meV_per_magnetic_atom": 16.3}]}, "structure": {"cell": {"a": 5.477, "b": 5.555, "c": 10.065, "alpha": 104.14, "beta": 102.86, "gamma": 94.17}, "sites": [["Cu", "1a", 0, 0, 0], ["Cu", "1a", 0.1589, 0.867, 0.5048], ["Cu", "1a", 0.634, 0.6257, 0.5343], ["Ga", "1a", 0.801, 0.495, 0.0376], ["V", "1a", 0.3884, 0.7614, 0.221], ["V", "1a", 0.3914, 0.7104, 0.8055], ["V", "1a", 0.8562, 0.2403, 0.3058], ["V", "1a", 0.9061, 0.2364, 0.7251], ["O", "1a", 0.0563, 0.0823, 0.387], ["O", "1a", 0.0854, 0.7495, 0.1135], ["O", "1a", 0.249, 0.9233, 0.8932], ["O", "1a", 0.2063, 0.4161, 0.7661], ["O", "1a", 0.3764, 0.7093, 0.3784], ["O", "1a", 0.4126, 0.7769, 0.6486], ["O", "1a", 0.5471, 0.061, 0.2522], ["O", "1a", 0.5445, 0.548, 0.1339], ["O", "1a", 0.683, 0.7003, 0.9135], ["O", "1a", 0.6929, 0.3711, 0.6353], ["O", "1a", 0.8575, 0.5237, 0.4155], ["O", "1a", 0.8356, 0.2249, 0.8885], ["O", "1a", 0.9205, 0.9495, 0.623], ["O", "1a", 0.9429, 0.2753, 0.1531]], "relaxed_in": "r²SCAN+U (U = 1 eV on V)", "starting_structure": "a guess, made by putting other elements into another crystal's structure, and relaxing or resizing it with learned potentials"}, "ground_state": {"method": "r²SCAN+U", "program": "dft", "energy_above_hull_meV_per_atom": 2}, "notes_on_the_results": {"notes": ["By their coarse meshes of k-points, the list's energies can be several meV off.", "The polarisation is averaged over about 0.1 eV, and is negative since it favours the minority spin.", "This is the lowest state found from 20 collinear starts. The list's distances and energies, per Cu, are from rougher runs with fewer k-points, on the structure relaxed from parallel spins. With the full k-points, and relaxed only where that promised a gain, the best other state lies 6.7 meV per Cu higher. The list leaves out further states, from +23 up.", "It is a half-metal, with its gap in the majority spin.", "The crystal comes out as a metal with its U, which suits insulators: a U favours moments, and an order of charges or orbitals that would open a gap can be missed."]}}